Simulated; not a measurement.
{"formula": "SrCu2O4", "space_group": "I4_1/a", "property": "vacancy", "of": {"defect": "O vacancy", "charge": 0}, "method": {"name": "r²SCAN supercell, relaxed in a fixed cell", "program": "dft", "known_error": "In 25 pure metals the vacancy's energy was 0.3 eV from the measured one on average and up to 1.1 eV off, and O's in twelve oxides 0.8 eV and up to 1.9; no alloy or metallic compound was checked, and of magnetic compounds only two oxides, whose O vacancies were 0.3 and 0.9 eV too high."}, "notes": ["It is in a supercell of 84 atoms that repeats every 10.5 Å.", "In the compound the chemical potential of O is at most its element's, and wherever it is lower, the vacancy costs less by as much.", "Only the neutral defect was calculated, though in a crystal with a gap a charged one may cost less.", "The remaining notes are on the crystal's structure and ground state.", "In our tests on oxides and fluorides of Cu or Ag that is beyond divalent, the gap in r²SCAN was typically 45 to 65% narrower than HSE06's, which may itself be too wide."], "values": {"formation_energy_with_its_atom_put_in_its_element_eV": 1.95, "the_same_with_no_atom_moved_eV": 2.61, "element_as": "O₂ molecules", "change_of_net_moment_muB": 2.0}, "structure": {"origin_choice": 2, "cell": {"a": 5.954, "c": 9.464}, "sites": [["Sr", "4a", 0, 0.25, 0.125], ["Cu", "8d", 0, 0, 0.5], ["O", "16f", 0.1426, 0.0103, 0.3283]], "relaxed_in": "r²SCAN", "starting_structure": "a calculated one, made by putting other elements into a structure from the Materials Project or the Crystallography Open Database and relaxing it with the learned potential PET-OMat"}, "ground_state": {"method": "r²SCAN", "program": "dft", "energy_above_hull_meV_per_atom": 0, "magnetic_order": "none"}, "notes_on_the_results": {"notes": ["Relaxing moves the nearest atoms: 2 Cu by 0.07 Å outwards on average. The distances that shorten by 0.4 Å or more, to under 3.6 Å, are 1 Cu–O from 2.90 to 2.15 Å, 1 O–O from 3.33 to 2.86 Å and 1 O–O from 3.53 to 3.02 Å.", "The crystal's gap in r²SCAN is 1.02 eV, and the vacancy leaves 1.0 electrons in it, about 0.6 eV above the valence band. Further filled levels lie up to about 0.2 eV above the valence band.", "A learned potential (PET-OMat) gave DFT its first guess, and found no other low minimum by pushing the atoms around this vacancy. From the undistorted crystal, DFT reached the same energy."]}, "run_times": {"this_property": ["The learned potential PET-OMat, relaxations of a supercell with a vacancy (83 atoms, 1 defect position): 55 s on 16 vCPUs (AMD EPYC).", "r²SCAN relaxation in a fixed cell, 5 runs (8 k-points): from 37 s (84 atoms, 4 steps) to 1.8 min (83 atoms, spin-polarised, 8 steps) on 16 vCPUs (AMD EPYC), summing to 5.7 min.", "r²SCAN single point, 11 runs (83 atoms, spin-polarised): from 34 s (8 k-points) to 2.1 min (3×3×3 k-mesh) on 16 vCPUs (AMD EPYC), summing to 11 min.", "r²SCAN single point, 2 runs (14 atoms): 9 s (48 k-points) and 18 s (162 k-points) on 4 vCPUs (AMD EPYC).", "Together these used 4.6 vCPU-hours.", "Its runs, timed or not, include those on the perfect crystal, but not any shared ones behind its element's energy."]}}